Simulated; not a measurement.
{"subject": "Segregation of Cu in place of Co to the coincidence interface of Si-terminated CoSi2(111) with N-terminated wurtzite AlN(000-1)", "series": ["Guests in place of Co at the coincidence interface of Si-terminated CoSi2(111) with N-terminated wurtzite AlN(000-1), in which the guest changes", "Cu in place of Co at the interfaces of CoSi2 (fluorite), in which the other material or the faces that meet changes"], "method": "Plane-wave PAW r²SCAN, at a cutoff of 510 eV, with no spin–orbit coupling, zero-point energy or entropy. The periodic cell has 212 sites and one guest for every 1.10 nm² of the interface, 11.3 Å from its images. Its size is fixed, and its second interface, whose atoms are held, is 12.4 Å away across the CoSi2. The learned potential PET-MAD proposed forms at the interface from 63 starts. r²SCAN relaxed 7 of those forms, mostly the likeliest to be lowest. The perfect crystal, in a cell of 96 sites, was searched likewise. Throughout, the perfect crystal included, the guest replaces one Co atom. It may prefer another sort of site, which isn't compared here. A guest beside a vacancy wasn't tried, and a large one may lie lower there. Nor was it tried on the sites of the AlN or inside that, where it may lie lower. Relaxations ran to 0.015 eV/Å, looser than the program's default, on 4 k-points with a Gaussian smearing of 0.25 eV. Each energy is a single point on 25 k-points, at a smearing of 0.15 eV, with a search for lower electronic states, extrapolated to no smearing. In those the program solves a few k-points and interpolates to the rest, which isn't its default, and the search's trials take a coarser mesh. The other cells' meshes are about as dense. The other methods are such single points on r²SCAN's lowest structures, scaled to their own volume of CoSi2: PBEsol (480 eV, lengths × 0.9993) and RPBE (480 eV, lengths × 1.0144). Neighbours are an element's atoms up to 1.25 times as far as its nearest. A segregation energy is a form's energy less that of the guest's lowest form in the perfect crystal, so a negative one means that the interface binds it. Whether the guest would dissolve or precipitate isn't tested.", "known_errors": "In our tests on 6 cases at interfaces, twice the area moved the lowest segregation energy by 0.04 eV on average (8% of the mean size, and at most 0.11 eV), and the change in the work of separation by 0.07 eV on average (8% of the mean size, and at most 0.18 eV). Harder searches on other potentials found a form over 0.05 eV lower, in the bulk or at the interface, in none of 20 random cases, and on the faces in 4 of 20. None of those tests had a compound wire or SiO2. ", "lab_check": "Too few measurements could be compared to pass or fail our segregation energies at interfaces. Against the only one, a loosely measured enthalpy at Al's interface with Al₂O₃, r²SCAN bound the guest too weakly, by 57% of the measured size.", "clean_interface": {"method": "r²SCAN", "surface_cells_of_wire_and_partner": [9, 13], "angle_between_their_shortest_lattice_vectors_deg": 13.9, "wire_strain_percent": 0, "partner_principal_strains_percent": [0.7, 0.7], "wire_thickness_A": 12.4, "partner_thickness_A": 10.2, "wire_atoms_in_a_full_layer": 27, "wire_atoms_added_at_the_interface": 0, "wires_outer_layers": [{"atoms": 27, "spacing_from_the_partners_first_layer_A": 2.49}], "pairs_across_the_interface": {"Co-Al": {"shortest_A": 2.85, "within_2.96_A": {"pairs_per_nm2": 0.9, "mean_A": 2.85}}, "Co-N": {"shortest_A": 2.1, "within_2.36_A": {"pairs_per_nm2": 2.7, "mean_A": 2.16}}, "Si-Al": {"shortest_A": 2.71, "within_2.78_A": {"pairs_per_nm2": 5.4, "mean_A": 2.74}}, "Si-N": {"shortest_A": 1.81, "within_2.18_A": {"pairs_per_nm2": 9.1, "mean_A": 1.85}}}, "a_layer_of_the_wire": "It has 3 planes, over which its values are means. The outermost plane is 1.77 Å from the partner's first layer.", "work_of_separation_J_m2": 3.28, "work_of_adhesion_against_a_perfect_face_J_m2": 3.28, "work_of_parting_one_layer_within_the_wire_J_m2": 2.78, "found_by": "learned potentials' searches over translations and the number of the wire's formula units, with the lowest forms relaxed in r²SCAN. The orientation and termination were chosen, and the interface was kept sharp."}, "in_the_perfect_crystal": [{"form": "in place of Co", "r²SCAN": {"site_without_the_guest": {"neighbours": "8 Si at a mean 2.30 Å", "Voronoi_volume_A3": 10.6}, "guest_to_neighbours_A": {"Si": [2.37, 2.37, 2.37, 2.37, 2.37, 2.37, 2.38, 2.38]}, "guest_Voronoi_volume_A3": 11.6, "largest_move_of_the_host_A": 0.08, "guest_Bader_charge_e": -0.86, "guest_Hirshfeld_moment_muB": 0.0}, "PBEsol": {"guest_Hirshfeld_moment_muB": 0.0}, "RPBE": {"guest_Hirshfeld_moment_muB": 0.0}}], "at_the_interface": [{"form": "in place of Co, 1.2 Å from the plane", "such_places_per_nm2": 0.91, "r²SCAN": {"site_without_the_guest": {"neighbours": "1 N at a mean 2.10 Å and 7 Si at a mean 2.49 Å", "Voronoi_volume_A3": 12.3}, "guest_off_that_site_A": 0.44, "guest_to_neighbours_A": {"N": [2.03], "Si": [2.32, 2.37, 2.4, 2.42]}, "guest_Voronoi_volume_A3": 14.5, "largest_move_of_the_host_A": 0.77, "guest_Bader_charge_e": 0.0, "guest_Hirshfeld_moment_muB": 0.0, "segregation_energy_eV": -0.63}, "PBEsol": {"guest_Hirshfeld_moment_muB": 0.0}, "RPBE": {"guest_Hirshfeld_moment_muB": 0.0}}, {"form": "in place of Co, 1.2 Å from the plane", "such_places_per_nm2": 0.91, "r²SCAN": {"site_without_the_guest": {"neighbours": "1 N at a mean 2.19 Å, 7 Si at a mean 2.49 Å and 3 Al at a mean 3.24 Å", "Voronoi_volume_A3": 12.5}, "guest_off_that_site_A": 0.47, "guest_to_neighbours_A": {"N": [2.01], "Si": [2.33, 2.41, 2.59, 2.6], "Co": [2.75]}, "guest_Voronoi_volume_A3": 14.3, "largest_move_of_the_host_A": 0.58, "guest_Bader_charge_e": 0.07, "guest_Hirshfeld_moment_muB": 0.0, "segregation_energy_eV": -0.3}}, {"form": "in place of Co, 1.1 Å from the plane", "such_places_per_nm2": 0.91, "r²SCAN": {"site_without_the_guest": {"neighbours": "1 N at a mean 2.18 Å, 7 Si at a mean 2.41 Å and 3 Al at a mean 3.20 Å", "Voronoi_volume_A3": 11.3}, "guest_to_neighbours_A": {"N": [2.14], "Si": [2.24, 2.41, 2.41, 2.43, 2.67, 2.72], "Al": [2.77, 3.12]}, "guest_Voronoi_volume_A3": 12.7, "largest_move_of_the_host_A": 0.31, "guest_Bader_charge_e": -0.21, "guest_Hirshfeld_moment_muB": 0.0, "segregation_energy_eV": -0.23}}, {"form": "in place of Co, 1.9 Å from the plane (the roomiest site)", "such_places_per_nm2": 0.91, "r²SCAN": {"site_without_the_guest": {"neighbours": "7 Si at a mean 2.34 Å and 4 Co at a mean 3.34 Å", "Voronoi_volume_A3": 12.7}, "guest_to_neighbours_A": {"Si": [2.27, 2.29, 2.4, 2.4, 2.44, 2.55, 2.68], "Co": [2.98, 3.12, 3.52, 3.65], "N": [3.08, 3.45, 3.61]}, "guest_Voronoi_volume_A3": 13.9, "largest_move_of_the_host_A": 0.14, "guest_Bader_charge_e": -0.3, "guest_Hirshfeld_moment_muB": 0.0, "segregation_energy_eV": -0.09}}, {"form": "in place of Co, 1.9 Å from the plane", "such_places_per_nm2": 0.91, "r²SCAN": {"site_without_the_guest": {"neighbours": "7 Si at a mean 2.34 Å and 2 Co at a mean 2.99 Å", "Voronoi_volume_A3": 12.5}, "guest_to_neighbours_A": {"Si": [2.23, 2.33, 2.33, 2.42, 2.48, 2.49, 2.78], "Co": [2.82, 2.97]}, "guest_Voronoi_volume_A3": 13.5, "largest_move_of_the_host_A": 0.15, "guest_Bader_charge_e": -0.45, "guest_Hirshfeld_moment_muB": 0.0, "segregation_energy_eV": -0.07}}, {"form": "in place of Co, 2.0 Å from the plane", "such_places_per_nm2": 0.91, "r²SCAN": {"site_without_the_guest": {"neighbours": "7 Si at a mean 2.28 Å and 7 Co at a mean 3.61 Å", "Voronoi_volume_A3": 11.7}, "guest_to_neighbours_A": {"Si": [2.28, 2.35, 2.35, 2.36, 2.4, 2.44, 2.44], "N": [2.99, 3.46, 3.54]}, "guest_Voronoi_volume_A3": 12.9, "largest_move_of_the_host_A": 0.24, "guest_Bader_charge_e": -0.63, "guest_Hirshfeld_moment_muB": 0.0, "segregation_energy_eV": 0.08}}, {"form": "in place of Co, 2.1 Å from the plane (the tightest site)", "such_places_per_nm2": 0.91, "r²SCAN": {"site_without_the_guest": {"neighbours": "7 Si at a mean 2.25 Å and 2 Co at a mean 3.28 Å", "Voronoi_volume_A3": 11.1}, "guest_to_neighbours_A": {"Si": [2.25, 2.29, 2.3, 2.3, 2.31, 2.33, 2.47], "Co": [3.06, 3.59, 3.71, 3.71, 3.77, 3.8, 3.81]}, "guest_Voronoi_volume_A3": 12.2, "largest_move_of_the_host_A": 0.17, "guest_Bader_charge_e": -0.81, "guest_Hirshfeld_moment_muB": 0.0, "segregation_energy_eV": 0.33}}], "lowest_form": {"segregation_energy_eV": {"r²SCAN": -0.63, "PBEsol": -0.35, "RPBE": -0.75}, "agreement": "The methods agree on the sign. In r²SCAN, PBEsol and RPBE the interface binds the guest. They span 0.40 eV, or 53% of the largest."}, "cohesion": {"method": "The cell is parted between its two materials by 13 Å of vacuum, with a dipole correction, and relaxed. The change in the work of separation is the guest's energy on the faces less that in its lowest form at the interface (Rice and Wang's measure), so a positive one strengthens it and a negative one embrittles it. This is ideal brittle parting, with no plasticity, and it matters only as far as the guest gathers there. r²SCAN relaxed 6 forms on the faces, all but one from the potential. The two materials stay joined at the cell's second interface.", "lab_check": "This sort missed its lab check, of the sign of a guest's effect on adhesion. With the guest in the lowest form that counted on either face, r²SCAN (in some cases r²SCAN+rVV10) had the right sign in 12 of 13 cases where it lowers a measured adhesion, and in 6 of 11 where it raises one (3 of 11 before we found values on oxides' faces unsound, and stopped counting them). With the guest kept on the wire's face those were 9 of 13 and 9 of 11. Most of the measurements are loose, and a bare face can be far more reactive than a real one.", "doubts": ["Some of these results are doubtful; see the notes after them."], "with_the_guest_on_the_face_of_the_wire": {"form": "in place of Co, 0.5 Å beneath the outermost plane of the face of CoSi2, though open to the vacuum", "r²SCAN": {"site_without_the_guest": {"neighbours": "7 Si at a mean 2.29 Å"}, "guest_to_neighbours_A": {"Si": [2.36, 2.36, 2.36, 2.4, 2.4, 2.4, 2.51]}, "largest_move_of_the_host_A": 0.14, "guest_Bader_charge_e": -0.56, "guest_Hirshfeld_moment_muB": 0.0, "change_in_work_function_eV": -0.02, "segregation_energy_eV": -0.58}, "PBEsol": {"guest_Hirshfeld_moment_muB": 0.0}, "RPBE": {"guest_Hirshfeld_moment_muB": 0.0}, "change_in_work_of_separation_eV_per_guest": {"r²SCAN": 0.05, "PBEsol": -0.23, "RPBE": 0.18}, "at_this_coverage": {"r²SCAN": {"J_m2": 0.01, "percent_of_the_clean_work": 0.2}}, "agreement": "The methods disagree on the sign. In PBEsol it lowers the work of separation of the interface. In RPBE it raises the work of separation of the interface. In r²SCAN the value is within 0.05 eV of zero. They span 0.41 eV, or 178% of the largest."}, "with_the_guest_on_the_face_of_the_other_material": {"form": "1.2 Å beyond the outermost plane of the face of AlN, with one Co site left empty on the other face", "r²SCAN": {"site_without_the_guest": {"neighbours": "7 Si at a mean 2.29 Å"}, "guest_to_neighbours_A": {"N": [2.05, 2.05, 2.11], "Al": [2.5, 2.54, 2.54]}, "largest_move_of_the_host_A": 0.22, "guest_Bader_charge_e": 0.77, "guest_Hirshfeld_moment_muB": 0.45, "change_in_work_function_eV": -0.45, "segregation_energy_eV": 0.08}, "PBEsol": {"guest_Hirshfeld_moment_muB": 0.42}, "RPBE": {"guest_Hirshfeld_moment_muB": 0.41}, "change_in_work_of_separation_eV_per_guest": {"r²SCAN": 0.71, "PBEsol": 0.33, "RPBE": 0.75}, "at_this_coverage": {"r²SCAN": {"J_m2": 0.1, "percent_of_the_clean_work": 3.1}}, "agreement": "The methods agree on the sign. In r²SCAN, PBEsol and RPBE it raises the work of this parting, which isn't the easiest. They span 0.42 eV, or 56% of the largest."}, "notes_on_the_results": {"doubts": ["In r²SCAN, PBEsol and RPBE, on the faces, the cell without the guest is magnetic, and the guest can change its moments.", "The clean CoSi2 parts more easily within itself, so this isn't where the joint would break, and its own atoms may also gain by staying on the other face."]}}, "structure": {"about": "The lowest form at the interface, relaxed in r²SCAN, in Å, from the guest outwards. The interface is normal to z.", "cell": [[11.276, 0.0, 0.0], [-5.638, 9.765, 0.0], [-1.147, 0.171, 22.609]], "atoms": "Cu 0.00 0.00 0.00; N 0.08 0.49 1.97; Si 0.47 -1.78 -1.42; Si -2.33 -0.35 0.17; Si 2.15 -1.05 0.19; Si -1.37 1.46 -1.34; Al 0.46 -1.27 2.47; Co -1.69 -2.43 -0.60; Al -1.60 1.03 2.48; Si 0.54 0.86 -2.99; Al 1.43 1.67 2.39; N -0.77 -2.56 1.95; N 2.27 -1.63 1.90; N -2.83 -0.29 1.91; Si 0.91 3.44 -0.07; Si 2.42 2.27 -1.32; Co 3.69 0.90 -0.06; Co 0.47 -1.23 -3.68; Si -2.75 2.79 0.01; N 3.17 1.21 1.96; N 0.94 3.44 1.75; Co -3.77 0.89 -0.90; N -2.24 2.75 1.80; Si -1.45 -2.28 -2.95; Co -1.03 3.72 -1.09; Co 2.57 -2.91 -1.05; Al -2.45 -2.08 2.45; Si -3.58 -1.32 -1.59; Si 3.91 -1.02 -1.36; Co -1.29 2.01 -3.59; Al 3.64 -0.46 2.49; Si 1.26 -4.32 0.10; Si -3.21 0.90 -3.06; Si 2.35 -2.26 -3.18; N 0.54 -1.29 4.37; Al -0.83 3.97 2.31; Co 2.37 1.99 -3.57; Si -0.81 -4.48 -1.37; Si -1.35 -0.14 -4.56; N -1.65 1.00 4.36; N 1.41 1.72 4.32; Al 0.11 0.48 4.91; Al -0.41 -4.27 2.44; Si -3.75 -3.24 0.01; Al 2.69 -3.42 2.41; Si 2.42 -0.11 -4.47; Si 4.25 1.01 -2.70; Co -3.23 -1.23 -3.82; N 1.36 -4.65 1.87; Al -4.56 0.24 2.55; N -3.80 -3.31 1.83; N -2.52 -2.05 4.34; Si 0.56 3.06 -4.54; Si -1.26 4.23 -3.28; Al -0.76 -2.55 4.88; Co 2.71 4.75 -1.04; Si 5.63 -0.54 0.14; Al -3.90 3.30 2.49; Al 2.29 4.66 2.33; Si 0.50 -3.38 -4.56; N 3.60 -0.55 4.38; Co 4.29 -1.18 -3.57; Al 2.28 -1.77 4.94; Si -5.42 1.80 0.27; Al -2.91 -0.29 4.94; Si -2.98 4.65 -1.63; Si 2.38 4.21 -3.18; N 5.43 -0.96 1.92; N -0.78 3.96 4.24; N -5.13 1.96 2.05; Co -1.34 -4.45 -3.62; Si 4.37 -3.98 -0.07; Al 3.13 1.20 4.97; Al -2.08 2.74 4.93; Co -4.82 3.56 -0.90; Al 0.97 3.46 4.88; N -0.35 -4.33 4.33; Si 0.52 -1.20 -6.01; N 2.70 -3.52 4.30; N 4.41 -4.00 1.77; Co 5.68 -2.40 -1.07; Co 2.43 -4.41 -3.74; Si -3.22 3.09 -4.46; N -4.64 0.21 4.40; Si -1.33 2.03 -6.00; Co -5.13 2.00 -3.46; Si -3.17 -3.38 -4.63; N -3.82 3.25 4.36; N 2.28 4.69 4.25; Si 2.42 2.04 -5.95; Al 5.75 -2.77 2.38; Si -5.14 -0.09 -4.48; N 0.10 0.47 6.81; Si -3.22 -1.19 -6.09; Al 1.39 -4.77 4.93; Co -1.33 -0.11 -6.87; Al -3.81 -3.33 4.87; Si 4.29 -3.34 -4.59; Co 2.42 -0.12 -6.75; Si -5.07 4.20 -3.09; N -0.75 -2.55 6.77; Al 5.32 -1.06 4.94; Si 6.19 -2.35 -3.27; Al -5.10 1.97 4.98; N -2.94 -0.30 6.81; N 2.27 -1.80 6.83; Si 4.29 -1.17 -5.98; Co 0.55 3.11 -6.79; Al 0.53 -1.29 7.39; Si -1.34 -4.46 -6.01; N -2.07 2.71 6.82; Al -1.64 0.94 7.39; N 3.13 1.19 6.86; Co 0.51 -3.35 -6.86; Si 0.56 0.97 -7.59; N 0.97 3.45 6.79; N 5.73 -2.80 4.28; Al -6.87 2.41 2.60; Al 4.44 -4.05 4.88; Al 1.40 1.70 7.44; Si 6.20 -4.51 -1.71; Si 2.40 -4.43 -6.06; Si -7.11 3.47 0.06; Al -2.50 -2.08 7.30; Si -5.12 2.05 -5.88; Si -1.32 -2.26 -7.63; Co -3.24 3.13 -6.71; Si 2.41 -2.27 -7.59; Si -3.23 1.00 -7.56; Al 3.58 -0.56 7.45; Co -3.17 -3.34 -6.92; Al -0.75 3.94 7.39; N -3.80 -3.34 6.75; N 1.40 -4.79 6.82; Co -5.12 -0.08 -6.76; N -7.23 4.08 1.82; N -6.84 2.45 4.45; Al -0.34 -4.29 7.40; Co 6.20 -4.47 -3.97; Al 2.72 -3.55 7.40; Si -1.35 4.23 -7.49; N 5.31 -1.08 6.83; Co 4.29 -3.32 -6.82; Si 4.29 0.99 -7.55; Al -4.67 0.17 7.41; N -5.10 1.94 6.86; Si -6.98 3.09 -4.42; Al -3.81 3.21 7.41; Si 2.43 4.21 -7.56; Al 2.28 4.69 7.40; N 4.44 -4.07 6.79; Si -1.32 -0.08 -9.14; Si 2.44 -0.09 -9.02; N 0.51 -1.28 9.29; N -1.69 0.90 9.28; Si 0.54 3.14 -9.03; N 1.40 1.69 9.34; N -2.50 -2.09 9.15; Si 0.52 -3.34 -9.15; Al -7.28 4.21 4.95; Al 5.76 -2.83 7.38; Si 6.20 -4.43 -6.20; Al 0.04 0.48 9.96; N 3.58 -0.58 9.35; Co 0.61 0.96 -9.96; Si -5.11 4.21 -7.54; Si 6.18 -2.24 -7.60; Si -3.25 3.18 -8.99; N -0.76 3.90 9.28; Co -6.98 3.13 -6.70; Al -0.82 -2.52 9.87; N -0.33 -4.26 9.29; Si -3.21 -3.31 -9.16; Al -2.95 -0.41 9.86; N 2.74 -3.56 9.29; Al 2.21 -1.84 9.93; Si -5.10 -0.04 -9.02; Al -6.84 2.44 7.45; Al -2.09 2.67 9.84; N -4.69 0.13 9.30; Co 2.44 -2.24 -9.93; Co -3.23 1.03 -9.91; N -3.83 3.20 9.30; Si 0.58 -1.16 -10.47; Si 4.31 -3.31 -9.06; Al 0.99 3.48 9.94; Al 3.14 1.18 10.07; Si -1.32 2.11 -10.36; N 2.31 4.68 9.29; Co -1.34 -2.25 -10.35; Co -1.34 4.25 -9.75; N -7.27 4.20 6.84; Co 4.30 1.00 -9.92; Si 2.45 2.09 -10.39; Si -3.24 -1.12 -10.47; Co 2.41 4.24 -9.90; Al 1.41 -4.80 9.85; Al -3.72 -3.32 9.87; Si 4.29 -1.14 -10.40; Al -5.06 1.89 9.94; N 5.80 -2.87 9.28; Al 5.30 -1.17 9.96; Si -1.35 -4.47 -10.46; Si 2.41 -4.45 -10.35; Al 4.47 -4.10 9.85; Si -5.11 2.07 -10.37; Si -7.01 3.15 -8.98; N -6.83 2.43 9.36; Co 6.18 -2.16 -9.96; Co -5.17 4.21 -9.89; Si 6.15 -4.41 -10.35; Al -7.20 4.22 9.96"}, "run_times": ["relaxations with the learned potential PET-MAD, which propose the guest's sites, 3 runs (96 to 212 atoms): 48 to 786 s each on 16 vCPUs (AMD EPYC).", "r²SCAN relaxation, 12 runs (96 to 212 atoms): 69 to 1,211 s each on 8 vCPUs (AMD EPYC, Intel Xeon).", "r²SCAN single point, with a search for lower electronic states, in the DFT code, 2 runs (96 atoms): 477 to 494 s each on 8 vCPUs (AMD EPYC).", "PBEsol stresses of the perfect crystal, for its lattice, in the DFT code (3 atoms): 6 s on 16 vCPUs (AMD EPYC).", "PBEsol single point, with a search for lower electronic states, in the DFT code, 2 runs (96 atoms): 231 to 275 s each on 8 vCPUs (AMD EPYC).", "RPBE stresses of the perfect crystal, for its lattice, in the DFT code (3 atoms): 6 s on 16 vCPUs (AMD EPYC).", "RPBE single point, with a search for lower electronic states, in the DFT code, 2 runs (96 atoms): 225 to 416 s each on 8 vCPUs (AMD EPYC, Intel Xeon).", "r²SCAN single point, with a search for lower electronic states, in the DFT code, 5 runs (212 atoms): 1,184 to 5,723 s each on 16 vCPUs (AMD EPYC, Intel Xeon, Intel Xeon 6975P-C).", "r²SCAN single point, with a search for lower electronic states, in the DFT code, in which at least one calculation stopped for want of memory, 3 runs (212 atoms): 1,281 to 1,497 s each on 16 vCPUs (Intel Xeon, Intel Xeon 6975P-C).", "r²SCAN single point, with a search for lower electronic states, in the DFT code, 5 runs (212 atoms): 75 to 167 s each on one H100.", "PBEsol single point, with a search for lower electronic states, in the DFT code, 3 runs (212 atoms): 30 to 97 s each on one H100.", "PBEsol single point, with a search for lower electronic states, in the DFT code (212 atoms): 445 s on 16 vCPUs (AMD EPYC).", "RPBE single point, with a search for lower electronic states, in the DFT code, 3 runs (212 atoms): 31 to 127 s each on one H100.", "RPBE single point, with a search for lower electronic states, in the DFT code, 2 runs (212 atoms): 35 to 84 s each on one H200.", "r²SCAN relaxation, 4 runs (212 atoms): 1,210 to 2,939 s each on 16 vCPUs (AMD EPYC, AMD EPYC 9755, Intel Xeon 6975P-C).", "r²SCAN relaxation, 4 runs (212 atoms): 41 to 48 s each on one H100.", "r²SCAN single point, with a search for lower electronic states, in the DFT code (212 atoms): 40 s on one H200.", "PBEsol single point, with a search for lower electronic states, in the DFT code (212 atoms): 91 s on one H200."]}